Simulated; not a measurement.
{"formula": "CsCuScCl5", "space_group": "C2/c", "property": "orbital make-up of the electronic states", "method": {"name": "r²SCAN+rVV10, with Löwdin's projections of the states", "program": "our DFT code", "known_error": "In our tests on 61 crystals, our DFT code and VASP agreed within 0.05 eV on a centre and 1 point on a share nine times in ten, but another choice of orbitals often changes a share by 10 to 60% of itself, and typically moves a centre by 0.1 eV, or by 0.3 for an early metal's d and 0.7 for a metal's p."}, "notes": ["Our DFT code projects the states on free atoms' orbitals, made orthogonal by Löwdin's method, and our own script averages over energy, so counts and shares are approximate.", "A shell's centre is the mean energy of the middle 80% of its filled states, over all its element's atoms, and its marks are the means around their 10% and 90% points. Its count includes its share of the bonds, so a formally empty shell has one too.", "Energies are from the valence-band top, and states are counted down to −12 eV, or −17 for Cs 5p, Sc 3d and Cl 3p. A shell may have gaps between its marks, so its centre is a mean and needn't be a level. Weight in a distant band can pull a mark far out, and the centre too.", "The shares of the highest filled and the lowest empty state are means over any states that are degenerate with them. Those within 0.3 eV can differ, since a flatter band nearby can outweigh that state.", "The rest of the states lies in shells that aren't named, such as most elements' outer s, or in no orbital, as between the atoms. Most metals' empty p shells aren't projected on, so their neighbours' counts and shares take in part of that weight.", "The empty d shell of Cs isn't projected on, so the other atoms' shares take in part of that weight.", "The d shell of Sc is wide enough to take in part of the neighbours' states, so its weight in the filled states can be too high.", "These states are calculated without spin–orbit coupling, which would split Cs 5p.", "The remaining notes are on the crystal's structure and ground state.", "r²SCAN binds monovalent Cu in halides too weakly against divalent Cu and the metal, by 0.3 to 0.5 eV for each Cu atom in our tests against measurement. So it makes the real CuCl, CuBr and CuI unstable, and halides with less Cu too stable.", "r²SCAN+rVV10 puts Cu's and Ag's filled d levels too high, so such a compound's gap is typically 1 to 2 eV too narrow, and can close."], "values": {"filled_shells": {"Cs 5p": {"electrons_per_atom": 6.0, "centre_eV": -7.74, "lower_mark_eV": -7.8, "upper_mark_eV": -6.8}, "Cu 3d": {"electrons_per_atom": 9.8, "centre_eV": -0.44, "lower_mark_eV": -2.4, "upper_mark_eV": -0.1}, "Sc 3d": {"electrons_per_atom": 1.5, "centre_eV": null, "lower_mark_eV": null, "upper_mark_eV": -1.5}, "Cl 3p": {"electrons_per_atom": 5.6, "centre_eV": -3.69, "lower_mark_eV": -5.1, "upper_mark_eV": -2.4}}, "shares_within_0.3_eV_of_the_valence_band_top_percent": {"Cu 3d": 83, "Cl 3p": 13, "Sc 3d": 2, "the rest": 2}, "shares_within_0.3_eV_of_the_conduction_band_bottom_percent": {"Sc 3d": 88, "Cl 3p": 7, "Cu 3d": 1, "the rest": 4}, "shares_of_the_highest_filled_state_percent": {"Cu 3d": 78, "Cl 3p": 20, "the rest": 2}, "shares_of_the_lowest_empty_state_percent": {"Sc 3d": 88, "Cl 3p": 4, "Cu 3d": 1, "the rest": 7}}, "structure": {"cell": {"a": 8.573, "b": 11.494, "c": 9.466, "beta": 110.27}, "sites": [["Cs", "4e", 0, 0.3504, 0.25], ["Cu", "4e", 0, 0.6886, 0.25], ["Sc", "4a", 0, 0, 0], ["Cl", "4e", 0, 0.062, 0.25], ["Cl", "8f", 0.0968, 0.1982, 0.5966], ["Cl", "8f", 0.2088, 0.4194, 0.9322]], "relaxed_in": "r²SCAN+rVV10", "starting_structure": "a calculated one from the Alexandria database"}, "ground_state": {"method": "r²SCAN+rVV10", "program": "our DFT code", "energy_above_hull_meV_per_atom": 69, "magnetic_order": "none"}, "notes_on_the_results": {"notes": ["Part of Sc 3d lies far down, among the s bands, which pull its lower mark down to −12.6 eV, and can pull its centre too, which comes out at −4.66 eV, so neither is given as a value.", "The highest energy at which Cs 5p holds most of the states is −7.58 eV, and the next band begins 1.65 eV above that."]}, "run_times": {"this_property": ["Our DFT code, r²SCAN+rVV10 single point with density of states (16 atoms, 48 k-points, 567-point k-mesh for the density of states): 87 s on 16 vCPUs (Intel Xeon)."]}}